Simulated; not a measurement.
{"formula": "Ba3Fe3Se7", "space_group": "P6_3mc", "property": "relaxed structure and formation energy", "method": {"name": "r²SCAN+rVV10", "program": "dft", "known_error": "On compounds with a large volume per atom in our tests, it missed measured formation enthalpies by 0.06 eV per atom and volumes by 1.7% on average. Its competing phases and elements may have used any of our builds. Put on one zero, their energies agreed within 0.13 meV per atom in nine of ten, but about one magnetic run in fifty ended in another state."}, "notes": ["The hull is built from a list of measured and predicted phases of these elements, in the same method. Most of those were relaxed by a learned potential and then loosely by DFT, which in a few left the potential's cell as it was.", "In our tests the cohesive energies of 22 transition metals missed by 0.4 eV per atom on average, and a compound carries its elements' errors in proportion.", "A label such as Se1 counts that element's sites, in the structure's order.", "The formation energy is relative to bcc Ba, ferromagnetic bcc Fe and trigonal Se.", "Our list of phases has no other structure of this formula, so none was compared.", "A non-collinear magnetic order, of which none was calculated, may be lower.", "Without a U, the gap in r²SCAN+rVV10 of a compound with moments on an open d shell can be several times too narrow.", "r²SCAN+rVV10 can choose the wrong magnetic order, or give one to a crystal that really has none."], "structure": {"cell": {"a": 10.895, "c": 7.289}, "sites": [["Ba", "6c", 0.1854, 0.8146, 0], ["Fe", "6c", 0.2482, 0.7518, 0.4856], ["Se", "2b", "1/3", "2/3", 0.7391], ["Se", "6c", 0.1308, 0.8692, 0.5811], ["Se", "6c", 0.4556, 0.5444, 0.3122]], "relaxed_in": "r²SCAN+rVV10", "before_relaxation": {"source": "a measured one from the Crystallography Open Database", "space_group": "P6_3mc", "cell": {"a": 10.843, "c": 7.384}, "sites": [["Ba", "6c", 0.1911, 0.8089, 0], ["Fe", "6c", 0.2458, 0.7542, 0.486], ["Se", "2b", "1/3", "2/3", 0.738], ["Se", "6c", 0.1252, 0.8748, 0.5895], ["Se", "6c", 0.4573, 0.5427, 0.311]]}}, "values": {"formation_energy_eV_per_atom": -1.349, "energy_above_hull_meV_per_atom": 0, "cohesive_energy_eV_per_atom": 4.45, "band_gap_eV": 1.05, "gap_is_direct": false, "least_direct_gap_eV": 1.09, "density_g_per_cm3": 5.02, "volume_Å3_per_atom": 28.82, "magnetic_order": "antiferromagnetic", "kind_of_order_is_decided_in_this_method": true, "net_moment_μB_per_formula_unit": 0.0, "dimensions_of_bonding": 3, "is_polar": true, "nearest_neighbours_Å": {"Fe–Se": 2.32, "Ba–Se": 3.17}, "neighbours": {"Ba": "8 Se at 3.17 to 3.80 Å and 1 Fe at 3.73 Å [1 more Se at 4.36 Å]", "Fe": "4 Se (1 at 2.32, 2 at 2.41 and 1 at 2.45 Å) and 2 Fe at 2.78 Å [FeSe₄ tetrahedron, angles 106 to 114°]", "Se1": "3 Fe at 2.45 Å and 3 Ba at 3.38 Å", "Se2": "1 Fe at 2.32 Å and 3 Ba (2 at 3.17 and 1 at 3.22 Å)", "Se3": "2 Fe at 2.41 Å (71° apart) and 4 Ba (2 at 3.44 and 2 at 3.80 Å)"}, "lowest_mixture_of_other_formulas": [{"formula": "BaFe2Se4", "space_group": "I4/m", "share_of_atoms": 0.538, "formation_energy_eV_per_atom": -1.012, "structure_is_from": "the Materials Project"}, {"formula": "BaSe", "space_group": "Fm-3m", "share_of_atoms": 0.231, "formation_energy_eV_per_atom": -2.395, "structure_is_from": "the Materials Project"}, {"formula": "BaFe2Se3", "space_group": "Pmc2_1", "share_of_atoms": 0.231, "formation_energy_eV_per_atom": -1.089, "structure_is_from": "the Materials Project"}], "energy_above_that_mixture_meV_per_atom": 0}, "measured": ["Measured at an unlisted temperature: a = 10.843 Å and c = 7.384 Å (Hong and Steinfink, Journal of Solid State Chemistry 5, 93, 1972; COD 1527526). The relaxed volume is 0.3% smaller. In the measured cell, the relaxed fractional coordinates put every atom within 0.12 Å of its measured place.", "Measured: volume 28.92 Å³/atom (diffraction)."], "notes_on_the_results": {"notes": ["DFT reaches this structure both by itself and after a learned potential has taken the relaxation's first steps. No distortion of lower symmetry was looked for, except any that an order of spins or orbitals brings, so the crystal may be unstable against one.", "Through its 8 Se, Ba shares faces with 2 Ba, edges with 4 Ba and 4 Fe, and corners with 6 Ba and 6 Fe. Through its 4 Se, Fe shares edges with 4 Ba and 2 Fe, and corners with 6 Ba.", "The relaxed crystal is itself among the listed phases, one from the Materials Project, and the Materials Project or the COD lists a sample in its space group.", "In its magnetic order, a distortion strains the crystal by up to 1.6% and shifts atoms by up to 0.08 Å, which is averaged out in the structure that is given. Before that averaging, 1/3 of Fe has 4 Se (1 at 2.30, 2 at 2.39 and 1 at 2.42 Å) and 2/3 has 4 Se at 2.33 to 2.46 Å.", "The band gap is indirect, from A to L. The least direct gap lies at L."]}, "run_times": {"relaxation_and_ground_state": ["r²SCAN+rVV10 single point, 24 runs (spin-polarised): from 26 s (26 atoms, 3×3×3 k-mesh) to 4.5 min (52 atoms, 18 k-points, light settings) on 16 vCPUs (AMD EPYC), summing to 27 min.", "r²SCAN+rVV10 single point (26 atoms, 36 k-points, light settings): 43 s on 4 vCPUs (AMD EPYC).", "r²SCAN+rVV10 relaxation, 5 runs (spin-polarised): from 51 s (26 atoms, 36 k-points, 5 steps) to 2.4 min (26 atoms, 36 k-points, 6 steps) on 16 vCPUs (AMD EPYC), summing to 7.9 min.", "r²SCAN+rVV10 single point with band energies, 3 runs (26 atoms, 80 k-points, spin-polarised): from 3.7 min (bands at 64 k-points) to 5.0 min (bands at 85 k-points) on 16 vCPUs (AMD EPYC), summing to 14 min.", "Together these used 13 vCPU-hours."]}}